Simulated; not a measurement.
{"formula": "La2YSi2", "space_group": "P4/mbm", "property": "surface energy and work function", "of": {"face": "(1 0 0)", "termination": "La, with Si at 0.49 Å beneath it as cut"}, "method": {"name": "r²SCAN on a slab", "program": "dft", "known_error": "In our r²SCAN tests on four faces of Fe and Ni, work functions were 0.25 to 1.0 eV too low, and Fe's mean surface energy matched measurement; other magnets' are untested."}, "notes": ["The slab was started in the crystal's magnetic order, and no other was tried at the face.", "The surface stress is rough: in our test on one face of a metal, it went from 0.8 to 1.9 N/m with the mesh and the thickness.", "The cut breaks 11.4 La–La (4.02 Å), 11.4 La–Si (3.23 Å), 11.4 La–Y (3.64 Å) and 5.7 Y–Si (3.11 Å) bonds per nm², for the two new faces together.", "The slab is bare and stoichiometric. A learned potential (PET-OMat) chose its cut and starting positions, from which r²SCAN relaxed it. A reconstruction may have been missed, and no other thickness was tried."], "caution": "The crystal's structure or ground state is in some doubt; see the notes after the results.", "values": {"surface_energy_J_per_m2": 1.12, "work_function_eV": 2.69, "tensile_surface_stress_averaged_over_directions_N_per_m": 0.8, "outer_atoms_move_out_from_slab_middle_A": {"La": -0.03}}, "structure": {"cell": {"a": 7.717, "c": 4.545}, "sites": [["La", "4g", 0.1766, 0.6766, 0], ["Y", "2b", 0, 0, 0.5], ["Si", "4h", 0.3867, 0.8867, 0.5]], "relaxed_in": "r²SCAN", "starting_structure": "a guess, made by putting other elements into another crystal's structure, and relaxing or resizing it with learned potentials", "slab": {"atoms": 20, "thickness_A": 15.4, "surface_cell": {"a": 4.54, "b": 7.72, "gamma": 90.0}}}, "ground_state": {"method": "r²SCAN", "program": "dft", "energy_above_hull_meV_per_atom": 0, "magnetic_order": "ferromagnetic", "kind_of_order_is_decided_in_this_method": false}, "notes_on_the_results": {"notes": ["Another cut of this face gives 1.12 J/m².", "The remaining notes are on the crystal's structure and ground state.", "The magnetic order is undecided, since the lowest states are too close to rank with confidence. DFT often gives a metal weak moments that the real one lacks, so this one's may not be real."]}, "run_times": {"this_property": ["The learned potential PET-OMat, first guess at the structure, which DFT may not use (10 atoms): 13 s on 4 vCPUs (AMD EPYC).", "The learned potential PET-OMat, screening and relaxations of candidate slabs, 4 runs (at most 96 atoms): from 30 s (1 face) to 3.1 min (12 faces) on 16 vCPUs, summing to 4.7 min.", "r²SCAN relaxation in a fixed cell, 5 runs (spin-polarised, cell with vacuum): from 2.1 min (30 atoms, 25 k-points, 4 steps) to 11 min (40 atoms, 24 k-points, 6 steps) on 16 vCPUs (Intel Xeon), summing to 27 min.", "r²SCAN single point, 9 runs (spin-polarised): from 58 s (10 atoms, 756 k-points) to 14 min (40 atoms, 48 k-points, cell with vacuum) on 16 vCPUs, summing to 29 min.", "Together these used 16 vCPU-hours.", "These runs were for 5 cuts of its faces together."]}}